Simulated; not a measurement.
{"film": "amorphous In–Ga–Zn oxide (In:Ga:Zn = 1:4:1)", "defect": "an oxygen vacancy", "method": "Plane-wave PAW DFT in VASP 6.6.1, with the potentials In_d, Ga_d_GW, Zn, O and H, at 450 eV, in a periodic amorphous cell of about 72 metal atoms, made self-consistent at the one k-point (¼, ¼, ¼). Each run begins with a rough one in PBEsol, which in a charged cell gives a BRMIX warning, as it starts from neutral atoms. Every run is a single point at a structure that r²SCAN relaxed in our DFT code, in a cell that a learned potential had quenched. A defect's structure is a minimum from a search about one site. It needn't be the lowest there, nor its charge the stable one. The cell has one defect for about 100 O, and a uniform background cancels any charge. Its O are matched to the perfect film's by the least movement, which also names any vacant site, and a distance from the defect is from the nearest of that site and its H. r²SCAN and LAK are meta-GGAs, and HSE06 is a screened hybrid. A quadrupole coupling, as NMR sees it, is C_Q = eQV_zz/h, where V_zz is the largest principal value in size of the electric field gradient at the nucleus, with the atoms at rest and no spin. η is that tensor's asymmetry, from 0 to 1, and near 1 the sign of C_Q means little. Q is 2.85783 for ²H, −25.58 for ¹⁷O, 772 for ¹¹⁵In, 107 for ⁷¹Ga and 122 for ⁶⁷Zn, in mb (Pyykkö, Mol. Phys. 116, 1328, 2018), the last good to 8%. The cores are frozen, so their polarisation is left out. The atoms described are any H, any hydroxyl's O, the nearest metal to any H on metal and, where electrons are trapped, the nearby metal or pair of metals whose spheres gain most s electrons in r²SCAN. Beside an H, those must also match the metals that hold the electrons in our DFT code. If that leaves no O or no metal, the most changed one is added, which is that within 4 Å whose 1s level the defect moves most, up or down. In, Ga and Zn count as bonded to O within 2.65, 2.35 and 2.5 Å, and to H within 2.45, 2.2 and 2.25, and H to O within 1.3.", "film's_making": "The film is modelled by 8 cubic, periodic and stoichiometric cells of 174 atoms, with no surface and no hydrogen of their own. A learned potential cooled each from a melt, at 10 K/ps from 1,900 to 700 K, at no pressure. r²SCAN relaxed the cells to zero pressure, though a cube keeps a shear stress of about 1 GPa, and aged them: it put a vacancy (neutral, and +2) or a proton at each O, or a hydride beside each metal atom, relaxed, undid that and relaxed again, and kept any form that was over 0.04 eV lower with no O–O or metal–metal bond. A wider search can still find lower ones. A sputtered or ALD film isn't made so, and its structure may differ.", "known_errors": "Against PySCF's r²SCAN with all electrons in 11 small molecules, the gradients at In, Ga and Zn were on average 10 to 12% too small with the usual potentials, and 2 to 4% with semicore ones, which free the next s and p shells. With either they were about 4% too small at O, and 3% too large at H. In four cells of amorphous InGaZnO₄, semicore potentials raised In's by 10%, Ga's by 9% and Zn's by 4%. No value here is corrected for that. In five defects' cells with the usual potentials, a cutoff of 600 eV or four k-points moved an element's in r²SCAN by under 1% on average. No larger cell was tried, and no second code has repeated a film.", "lab_check": "Against seven measured couplings of Zn, Ga and O in crystalline oxides and hydroxides, r²SCAN's median miss was 20%, which misses our bar of 15%, LAK's 20% and HSE06's 18%. r²SCAN's were 20 to 26% too small at three Ga, 43% at the one Zn, and up to 17% too large at three O. With semicore potentials, which we tried afterwards, its median miss was 18%. We found none at In or H, or in a film.", "series": "Quadrupole couplings: oxygen vacancies in amorphous In–Ga–Zn oxide (In:Ga:Zn = 1:4:1)", "cell": {"name": "cell 5, site 144", "atoms_with_no_defect": "In12 Ga48 Zn12 O102", "side_Å": 12.86, "film's_density_g/cm³": 5.53}, "charge": "+2", "metals_about_the_vacant_site_in_the_perfect_film": "GaZn2", "atoms_within_4_Å_of_the_defect_or_described_below,_by_their_numbers_in_this_cell,_xyz_in_Å": "the vacant site: 0.00 0.00 0.00; Ga 21: 0.80 1.14 1.64; O 155: 0.38 -0.70 2.07; Zn 68: -2.16 -0.94 0.00; Zn 71: 0.11 -2.59 -0.35; O 147: -2.24 0.50 -1.43; O 74: -1.38 -2.00 -1.53; O 168: 1.00 2.69 0.49; O 117: 1.81 -2.50 0.39; O 109: -2.78 0.15 1.41; O 143: 2.55 0.76 1.71; Ga 40: -1.58 -0.59 -2.73; O 127: 0.04 0.11 -3.27; O 108: -1.58 -2.59 1.26; O 166: -0.47 1.94 2.64; Ga 17: -0.94 -1.79 2.85; O 139: -1.89 2.93 0.32; Ga 54: -2.27 2.30 -1.40; In 7: 2.60 -1.33 2.04; O 103: 2.82 -0.44 -2.28; Ga 20: -2.06 1.10 3.03; O 161: 0.98 -2.97 -2.23; Ga 52: -0.39 3.89 0.60; O 146: -0.91 2.93 -2.50", "about_this_form": ["A wider search in r²SCAN has since found a lower form at this site and charge.", "The film doesn't go back once this defect is undone, so its changes include a lasting rearrangement."], "nuclei": [{"nucleus": "¹⁷O of atom 155", "is": "the most changed O within 4 Å", "neighbours_(and_how_many_O_each_metal_has)": "Ga at 1.88 Å (4 O), Ga at 1.93 Å (4 O), In at 2.31 Å (6 O)", "from_the_defect_Å": 2.22, "in_the_perfect_film": "Ga at 1.82 Å (4 O), Zn at 2.00 Å (4 O), In at 2.18 Å (6 O)", "moved_from_there_Å": 0.98, "in_the_perfect_film_in_r²SCAN": {"C_Q_MHz": 4.15, "η": 0.59}, "C_Q_MHz": {"r²SCAN": -5.26, "LAK": -5.06, "HSE06": -5.37}, "η": {"r²SCAN": 0.81, "LAK": 0.78, "HSE06": 0.83}}, {"nucleus": "⁶⁷Zn of atom 68", "is": "the most changed metal within 4 Å", "neighbours": "O at 1.88, 2.03, 2.03 and 2.15 Å; nearest metal Ga at 2.82 Å", "from_the_defect_Å": 2.36, "in_the_perfect_film": "O at 1.89, 1.98, 2.09, 2.22 and 2.22 Å; nearest metal Zn at 2.75 Å", "moved_from_there_Å": 0.41, "in_the_perfect_film_in_r²SCAN": {"C_Q_MHz": -21.4, "η": 0.49}, "C_Q_MHz": {"r²SCAN": 50.4, "LAK": 51.4, "HSE06": 50.6}, "η": {"r²SCAN": 0.39, "LAK": 0.38, "HSE06": 0.42}}], "other_atoms_within_4_Å": {"columns": "the atom (and its neighbours), its distance from the defect in Å, C_Q in MHz in the perfect film in r²SCAN, the same here in r²SCAN, LAK and HSE06, and η here in r²SCAN", "rows": ["Ga 21 (4 O) 2.15 16.9 42.3 42.1 43.7 0.68", "Zn 71 (5 O, was 4 O) 2.61 41.8 -32.9 -33.3 -34.5 0.63", "O 147 (Ga2Zn) 2.70 5.15 5.10 4.63 5.30 0.58", "O 74 (Ga2Zn2) 2.87 3.81 3.45 3.17 3.62 0.65", "O 168 (InGa2) 2.91 5.17 5.04 4.67 5.27 0.60", "O 117 (In2Zn2, was In2Zn) 3.11 4.84 3.86 3.70 3.97 0.14", "O 109 (Ga2Zn) 3.12 6.15 6.61 6.27 6.75 0.29", "O 143 (InGa2) 3.16 4.82 4.30 4.02 4.42 0.69", "Ga 40 (4 O) 3.21 -16.9 -15.0 -15.0 -15.6 0.72", "O 127 (InGa2) 3.28 6.12 5.97 5.51 6.21 0.10", "O 108 (Ga2Zn2, was Ga2Zn) 3.29 5.71 -3.90 -3.60 -4.10 0.94", "O 166 (InGa2) 3.31 6.22 5.98 5.68 6.13 0.26", "Ga 17 (4 O) 3.50 -14.8 10.6 10.5 11.0 0.88", "O 139 (InGa2) 3.50 5.15 5.09 4.77 5.25 0.24", "Ga 54 (4 O) 3.52 -21.1 -18.8 -18.7 -19.6 0.51", "In 7 (6 O) 3.56 -141 -159 -156 -165 0.50", "O 103 (InGaZn) 3.66 5.15 5.25 4.86 5.43 0.61", "Ga 20 (5 O) 3.82 13.2 19.2 19.3 19.6 0.73", "O 161 (InGa2Zn) 3.84 2.67 3.02 2.97 3.10 0.63", "Ga 52 (4 O) 3.95 17.5 19.0 19.0 19.5 0.26", "O 146 (Ga3) 3.95 5.76 5.72 5.28 5.97 0.15"]}, "run_times": ["r²SCAN ground state, with core levels and field gradients, in VASP, 2 runs (173 to 174 atoms): 490 to 825 s each on 16 vCPUs (AMD EPYC, Intel Xeon).", "LAK ground state, with core levels and field gradients, in VASP (173 atoms): 1,606 s on 16 vCPUs (Intel Xeon).", "HSE06 ground state, with core levels and field gradients, in VASP (173 atoms): 3,758 s on 16 vCPUs (AMD EPYC)."]}